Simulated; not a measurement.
{"formula": "Ag2Br2Cl", "space_group": "C2/c", "property": "relaxed structure and formation energy", "method": {"name": "r²SCAN+rVV10", "program": "dft"}, "notes": ["DFT took every step of the relaxation. No distortion of lower symmetry was looked for, except any that an order of spins or orbitals brings, so the crystal may be unstable against one.", "The hull is built from a list of measured and predicted phases of these elements, in the same method. Most of those were relaxed by a learned potential and then loosely by DFT, which in a few left the potential's cell as it was.", "In our tests the cohesive energies of 22 transition metals missed by 0.4 eV per atom on average, and a compound carries its elements' errors in proportion.", "The states at the Fermi level are averaged over about 0.1 eV.", "The formation energy is relative to fcc Ag, solid Br₂ and Cl₂ molecules."], "caution": "Some of these results are doubtful; see the notes after them.", "structure": {"cell": {"a": 12.742, "b": 3.931, "c": 10.759, "beta": 115.7}, "sites": [["Ag", "8f", 0.1573, 0.004, 0.3276], ["Br", "8f", 0.1647, 0.0382, 0.5817], ["Cl", "4e", 0, 0.5356, 0.25]], "relaxed_in": "r²SCAN+rVV10", "before_relaxation": {"source": "a calculated one from the Alexandria database", "space_group": "C2/c", "cell": {"a": 13.672, "b": 4.244, "c": 11.044, "beta": 116.59}, "sites": [["Ag", "8f", 0.1636, 0.0117, 0.3273], ["Br", "8f", 0.1788, 0.0711, 0.5871], ["Cl", "4e", 0, 0.6714, 0.25]]}}, "values": {"formation_energy_eV_per_atom": -0.455, "energy_above_hull_meV_per_atom": 10, "cohesive_energy_eV_per_atom": 2.58, "band_gap_eV": 0.0, "states_at_fermi_level_per_eV_per_atom": 0.78, "unenhanced_sommerfeld_coefficient_mJ_per_K2_per_mol_of_atoms": 1.85, "density_g_per_cm3": 5.62, "volume_Å3_per_atom": 24.28, "magnetic_order": "none", "dimensions_of_bonding": 3, "is_polar": false, "nearest_neighbours_Å": {"Ag–Cl": 2.58, "Ag–Br": 2.69}, "neighbours": {"Ag": "2 Cl at 2.58 and 2.76 Å and 4 Br at 2.69 to 2.95 Å [AgCl₂Br₄ octahedron, angles 86 to 95°]", "Br": "4 Ag at 2.69 to 2.95 Å", "Cl": "4 Ag (2 at 2.58 and 2 at 2.76 Å)"}, "shortest_distances_of_other_pairs_Å": {"Ag–Ag": 3.61}, "lowest_mixture_of_other_formulas": [{"formula": "Ag3Br2Cl2", "space_group": "P-1", "share_of_atoms": 0.7, "formation_energy_eV_per_atom": -0.531, "structure_is_from": "OQMD"}, {"formula": "Ag3Br4", "space_group": "C2/m", "share_of_atoms": 0.233, "formation_energy_eV_per_atom": -0.397, "structure_is_by_analogy": true}, {"formula": "Br2", "share_of_atoms": 0.067}], "energy_above_that_mixture_meV_per_atom": 10}, "notes_on_the_results": {"notes": ["The crystal's relaxation moved far from the starting structure.", "Through its 4 Br and 2 Cl, Ag shares edges with 7 Ag, and corners with 4 Ag (Ag–Cl/Br–Ag 173 to 176°).", "Another structure of this formula, one from Alexandria in space group C2/m, lies 1 meV per atom below the crystal, which counts as a tie, and its volume is about 3% larger.", "No lower state came from starting with parallel or opposed spins.", "By the formula's charges, there are holes on its Ag or its anions, which r²SCAN+rVV10 may spread too far. So the real crystal may have moments or a gap, as most other salts with such holes do in our calculations."], "on_the_method": {"known_error": "On compounds with a large volume per atom in our tests, it missed measured formation enthalpies by 0.06 eV per atom and volumes by 1.7% on average. Its competing phases and elements may have used any of our builds. Put on one zero, their energies agreed within 0.13 meV per atom in nine of ten, but about one magnetic run in fifty ended in another state."}}, "run_times": {"relaxation_and_ground_state": ["The learned potential PET-MAD, first guess at the structure, which DFT may not use (10 atoms): 21 s on 4 vCPUs (AMD EPYC).", "r²SCAN+rVV10 single point, 6 runs (10 atoms): from 14 s (108 k-points, light settings) to 49 s (36 k-points, spin-polarised) on 4 vCPUs (Intel Xeon), summing to 2.9 min.", "r²SCAN+rVV10 single point, 27 runs: from 8 s to 27 s (both of those: 10 atoms, 108 k-points, spin-polarised, light settings) on 16 vCPUs (Intel Xeon), summing to 7.3 min.", "r²SCAN+rVV10 relaxation, 7 runs (10 atoms): from 8 s (81 k-points, 2 steps) to 25 s (54 k-points, spin-polarised, 7 steps) on 16 vCPUs (Intel Xeon), summing to 2.2 min.", "r²SCAN+rVV10 single point with band energies (10 atoms, 200 k-points, bands at 282 k-points): 15 s on 16 vCPUs (Intel Xeon).", "Together these used 2.8 vCPU-hours."]}}